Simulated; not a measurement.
{"formula": "PbHfO3", "space_group": "Pbam", "property": "relaxed structure and formation energy", "method": {"name": "r²SCAN", "program": "dft", "known_error": "On oxides and halides in our tests, it missed measured formation enthalpies by 0.07 eV per atom and volumes by 1% on average. Its competing phases and elements may have used any of our builds. Put on one zero, their energies agreed within 0.13 meV per atom in nine of ten, but about one magnetic run in fifty ended in another state."}, "notes": ["A learned potential took the relaxation's first steps, and DFT finished it. No distortion of lower symmetry was looked for, except any that an order of spins or orbitals brings, so the crystal may be unstable against one.", "The values with spin–orbit coupling rest on a further run, with no atom moved. All the others leave it out. In our tests on four compounds of Pb, formation energies lay 0.12 eV per atom below measured enthalpies on average without the coupling, and 0.03 below with it.", "The hull is built from a list of measured and predicted phases of these elements, in the same method. Most of those were relaxed by a learned potential and then loosely by DFT, which in a few left the potential's cell as it was.", "In our tests the cohesive energies of 22 transition metals missed by 0.4 eV per atom on average, and a compound carries its elements' errors in proportion.", "Without spin–orbit coupling, which lowers free atoms of Tl, Pb, Bi and Po, the cohesive energy is too high.", "A label such as Pb1 counts that element's sites, in the structure's order.", "The formation energy is relative to fcc Pb, hcp Hf and O₂ molecules.", "The gap in r²SCAN is typically 20 to 30% too narrow, by our tests.", "With spin–orbit coupling a gap in r²SCAN is usually too narrow, so it needn't be nearer the real one than the gap without."], "caution": "Some of these results are doubtful; see the notes after them.", "values": {"formation_energy_eV_per_atom": -2.761, "energy_above_hull_meV_per_atom": 19, "cohesive_energy_eV_per_atom": 6.3, "band_gap_eV": 3.24, "gap_is_direct": true, "least_direct_gap_eV": 3.24, "density_g_per_cm3": 10.22, "volume_Å3_per_atom": 14.1, "magnetic_order": "none", "formation_energy_with_spin_orbit_eV_per_atom": -2.695, "band_gap_with_spin_orbit_eV": 2.92, "least_direct_gap_with_spin_orbit_eV": 2.92, "dimensions_of_bonding": 3, "is_polar": false, "nearest_neighbours_Å": {"Hf–O": 2.03, "Pb–O": 2.44}, "neighbours": {"Pb1": "4 O (1 at 2.44, 2 at 2.46 and 1 at 2.68 Å) [PbO₄, all to one side, with angles of 70, 81, 95 and 121°; 4 more O at 3.04 to 3.09 Å]", "Pb2": "8 O at 2.53 to 2.97 Å [1 more O at 3.26 Å]", "Hf": "6 O at 2.03 to 2.18 Å [HfO₆ octahedron, angles 82 to 98°]", "O1, O3 and O4": "2 Hf at 2.08 to 2.13 Å (156 to 161° apart) and 2 Pb at 2.44 to 2.68 Å", "O2": "2 Hf at 2.03 Å (172° apart) and 2 Pb at 2.97 Å", "O5": "2 Hf at 2.05 and 2.18 Å (162° apart) and 2 Pb at 2.46 and 2.83 Å"}, "shortest_distances_of_other_pairs_Å": {"Pb–Hf": 3.38, "Pb–Pb": 3.74}, "lowest_mixture_of_other_formulas": [{"formula": "HfO2", "space_group": "P2_1/c", "share_of_atoms": 0.6, "formation_energy_eV_per_atom": -3.802, "structure_is_from": "the Materials Project"}, {"formula": "PbO", "space_group": "P4/nmm", "share_of_atoms": 0.4, "formation_energy_eV_per_atom": -1.248, "structure_is_from": "the Materials Project"}], "energy_above_that_mixture_meV_per_atom": 19}, "measured": ["Measured at an unlisted temperature: a = 5.840 Å, b = 11.706 Å and c = 8.175 Å (Philosophical Magazine, Part A 79, 847, 1999; COD 1521291). The relaxed volume is 0.9% larger. In the measured cell, the relaxed fractional coordinates put every atom within 0.07 Å of its measured place.", "The measured static permittivity is 120, at room temperature, by dielectric measurements, on a polycrystal (Wilcox, 1962).", "Measured: band gap 3.4 eV (perovskite, optical measurement).", "Measured: volume 14.12 Å³/atom (diffraction).", "Measured: volume 14.10 Å³/atom (100 K, diffraction)."], "structure": {"cell": {"a": 5.87, "b": 11.733, "c": 8.186}, "sites": [["Pb", "4g", 0.2061, 0.1301, 0], ["Pb", "4h", 0.1999, 0.1243, 0.5], ["Hf", "8i", 0.2413, 0.3761, 0.2504], ["O", "4e", 0, 0, 0.2928], ["O", "4f", 0, 0.5, 0.2685], ["O", "4g", 0.2039, 0.9018, 0], ["O", "4h", 0.2273, 0.8465, 0.5], ["O", "8i", 0.0285, 0.2394, 0.2221]], "relaxed_in": "r²SCAN", "before_relaxation": {"source": "a measured one from the Crystallography Open Database", "space_group": "Pbam", "cell": {"a": 5.84, "b": 11.706, "c": 8.175}, "sites": [["Pb", "4g", 0.2072, 0.1298, 0], ["Pb", "4h", 0.2114, 0.1232, 0.5], ["Hf", "8i", 0.2421, 0.3745, 0.2545], ["O", "4e", 0, 0, 0.2932], ["O", "4f", 0, 0.5, 0.265], ["O", "4g", 0.1996, 0.9017, 0], ["O", "4h", 0.2329, 0.8439, 0.5], ["O", "8i", 0.028, 0.241, 0.219]]}}, "notes_on_the_results": {"notes": ["Through its 4 O, Pb1 shares edges with 1 Pb and 2 Hf, and corners with 2 Pb (Pb–O–Pb 101°) and 4 Hf. Through its 8 O, Pb2 shares faces with 2 Hf, edges with 2 Pb and 4 Hf, and corners with 4 Pb and 2 Hf. Through its 6 O, Hf shares a face with 1 Pb, edges with 3 Pb, and corners with 3 Pb and 6 Hf (Hf–O–Hf 156 to 172°).", "Another structure of this formula, one from the Materials Project in space group Pnma, lies 8 meV per atom above the crystal.", "The relaxed crystal is itself among the listed phases, one from the Materials Project, and the Materials Project or the COD lists a sample in its space group.", "No moments survive from a start with parallel spins.", "The band gap is direct, at Γ.", "Its band edges weren't searched for again with spin–orbit coupling, so its gap with that may be too wide."]}, "run_times": {"relaxation_and_ground_state": ["The learned potential PET-MAD, first guess at the structure, which DFT may not use (40 atoms): 22 s on 4 vCPUs (AMD EPYC).", "r²SCAN single point, 2 runs (40 atoms): 18 s (12 k-points) and 40 s (16 k-points, spin-polarised) on 4 vCPUs.", "r²SCAN single point (40 atoms, 80 k-points): 18 s on 16 vCPUs (AMD EPYC).", "r²SCAN relaxation (40 atoms, 16 k-points, 5 steps): 27 s on 16 vCPUs (AMD EPYC).", "r²SCAN single point with band energies (40 atoms, 16 k-points, bands at 42 k-points): 3 s on one H100 GPU.", "r²SCAN single point with band energies, 2 runs (40 atoms, 16 k-points): 23 s (bands at 6 k-points) and 31 s (bands at 14 k-points) on 4 vCPUs (Intel Xeon 6975P-C).", "r²SCAN+SOC single point with band energies (40 atoms, 12 k-points, bands at 10 k-points): 39 s on 16 vCPUs (AMD EPYC).", "Together these used 31 vCPU-minutes and 3 s of an H100."]}}